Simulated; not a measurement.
{"formula": "Hf2Zr", "space_group": "I4/mmm", "property": "orbital make-up of the electronic states", "method": {"name": "r²SCAN, with Löwdin's projections of the states", "program": "our DFT code", "known_error": "In our tests on 61 crystals, our DFT code and VASP agreed within 0.05 eV on a centre and 1 point on a share nine times in ten, but another choice of orbitals often changes a share by 10 to 60% of itself, and typically moves a centre by 0.1 eV, or by 0.3 for an early metal's d and 0.7 for a metal's p."}, "notes": ["Our DFT code projects the states on free atoms' orbitals, made orthogonal by Löwdin's method, and our own script averages over energy, so counts and shares are approximate.", "A shell's centre is the mean energy of the middle 80% of its filled states, over all its element's atoms, and its marks are the means around their 10% and 90% points. Its count includes its share of the bonds, so a formally empty shell has one too.", "Energies are from the Fermi level, and states are counted down to −17 eV. A shell may have gaps between its marks, so its centre is a mean and needn't be a level. Weight in a distant band can pull a mark far out, and the centre too.", "Densities of states are of both spins, and are converged to about 5%, except beside narrow peaks and in dips. Those at the Fermi level are averaged over about 0.1 eV, so beside a steep edge they take in its tail.", "The rest of the states lies in shells that aren't named, such as most elements' outer s, or in no orbital, as between the atoms. Most metals' empty p shells aren't projected on, so their neighbours' counts and shares take in part of that weight.", "These states are calculated without spin–orbit coupling, which would split Hf 5d."], "structure": {"cell": {"a": 3.173, "c": 13.548}, "sites": [["Hf", "4e", 0, 0, 0.3303], ["Zr", "2a", 0, 0, 0]], "relaxed_in": "r²SCAN", "starting_structure": "a calculated one from the Alexandria database"}, "values": {"filled_shells": {"Hf 5d": {"electrons_per_atom": 3.0, "centre_eV": -1.52, "lower_mark_eV": -3.2, "upper_mark_eV": -0.3}, "Zr 4d": {"electrons_per_atom": 3.1, "centre_eV": -1.39, "lower_mark_eV": -3.0, "upper_mark_eV": -0.2}}, "states_at_the_fermi_level_per_eV_per_atom": 1.37, "mean_states_per_eV_per_atom_in_ranges_from_the_fermi_level": {"−1.5 to 0 eV": 1.19, "−0.3 to 0 eV": 1.47, "0 to 0.3 eV": 1.39, "0 to 1.5 eV": 1.15}, "shares_at_the_fermi_level_percent": {"Hf 5d": 51, "Zr 4d": 33, "the rest": 16}, "states_at_the_fermi_level_per_eV_per_atom_of_its_element": {"Hf 5d": 1.05, "Zr 4d": 1.34}}, "ground_state": {"method": "r²SCAN", "program": "our DFT code", "energy_above_hull_meV_per_atom": 93, "magnetic_order": "none"}, "notes_on_the_results": {"notes": ["Within 1.5 eV of the Fermi level the density of states, per eV and atom and averaged over about 0.1 eV, is highest (1.49) at −0.20 eV. Within 1.5 eV of the Fermi level it is lowest (0.86) at +1.35 eV.", "The remaining notes are on the crystal's structure and ground state.", "Another structure of this formula, one from Alexandria in space group Cmcm, lies 74 meV per atom below the crystal."]}, "run_times": {"this_property": ["Our DFT code, r²SCAN single point with density of states (3 atoms, 12×12×12 k-mesh, 21×21×21 k-mesh for the density of states): 56 s on 4 vCPUs (Intel Xeon)."]}}